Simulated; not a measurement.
{"formula": "Y2IrB10", "space_group": "Pbam", "property": "plasma frequency and Fermi velocity", "method": {"name": "r²SCAN", "program": "The DFT code and BoltzTraP2 26.3.1", "known_error": "In our tests on 28 metals, its plasma frequencies missed the measured ones by 13% in the median and were mostly too high, most of all in the magnets Fe and FeSn, at 1.7 and 2.6 times the measured."}, "notes": ["BoltzTraP2 interpolated the bands from 138 irreducible k-points. The sums over the Fermi surface are at 300 K, without spin–orbit coupling. The plasma frequency is Drude's, unscreened. All electrons are taken to have one mean free path λ, which isn't calculated. Correlations that make electrons heavier are left out."], "values": {"plasma_frequency_eV": 3.49, "rms_fermi_velocity_1e5_m_per_s": 5.73, "resistivity_times_mean_free_path_1e-16_ohm_m2": 24.2, "lowest_plasma_frequency_eV": 2.96, "highest_plasma_frequency_eV": 4.3, "resistivity_times_mean_free_path_along_best_axis_1e-16_ohm_m2": 16.9, "resistivity_times_mean_free_path_along_worst_axis_1e-16_ohm_m2": 31.0}, "structure": {"cell": {"a": 5.67, "b": 11.318, "c": 4.168}, "sites": [["Y", "4g", 0.2063, 0.3661, 0], ["Ir", "2b", 0, 0, 0.5], ["B", "4h", 0.0552, 0.1929, 0.5], ["B", "4h", 0.119, 0.5425, 0.5], ["B", "4h", 0.1371, 0.6972, 0.5], ["B", "8i", 0.2195, 0.1189, 0.1989]], "relaxed_in": "r²SCAN", "starting_structure": "a calculated one from the Alexandria database"}, "ground_state": {"method": "r²SCAN", "program": "dft", "energy_above_hull_meV_per_atom": 0, "magnetic_order": "none"}, "notes_on_the_results": {"notes": ["The plasma frequency is 4.30 eV along c, 3.05 along b and 2.96 along a, with a root mean square of 3.49. On their own k-mesh, these sums have 0.15 states per eV and atom at the Fermi level.", "The resistivity times λ is 16.9 × 10⁻¹⁶ Ω m² along c, 30.7 along a and 31.0 along b, with a harmonic mean of 24.2."]}, "run_times": {"this_property": ["r²SCAN single point with band energies, 3 runs (26 atoms, 180 k-points): from 13 s (bands at 64 k-points) to 30 s (bands at 320 k-points) on 16 vCPUs (AMD EPYC), summing to 59 s.", "BoltzTraP2, band interpolation and Boltzmann transport, 2 runs (26 atoms, 6 bands): 2 s (138 irreducible k-points) and 3 s (64 irreducible k-points) on 4 vCPUs (AMD EPYC).", "Together these used 16 vCPU-minutes."]}}